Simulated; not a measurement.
{"formula": "MgRh2IrO6", "space_group": "R3", "property": "relaxed structure and formation energy", "method": {"name": "r²SCAN", "program": "Our DFT code, and our DFT code for spin–orbit coupling, in r²SCAN's locally collinear form", "known_error": "On oxides and halides in our tests, it missed measured formation enthalpies by 0.07 eV per atom and volumes by 1% on average. Its competing phases and elements may have used any of our builds. Put on one zero, their energies agreed within 0.13 meV per atom in nine of ten, but about one magnetic run in fifty ended in another state."}, "notes": ["A learned potential took the relaxation's first steps, and DFT finished it. No distortion of lower symmetry was looked for, except any that an order of spins or orbitals brings, so the crystal may be unstable against one.", "The values with spin–orbit coupling rest on a further run, with no atom moved and the spins started along c. All the others leave it out. In our tests on six compounds, our DFT code and VASP differed by 0.01 eV per atom on average in the coupling's effect on the formation energy.", "The hull is built from a list of measured and predicted phases of these elements, in the same method. Most of those were relaxed by a learned potential and then loosely by DFT, which in a few left the potential's cell as it was.", "In our tests the cohesive energies of 22 transition metals missed by 0.4 eV per atom on average, and a compound carries its elements' errors in proportion.", "A label such as Rh1 counts that element's sites, in the structure's order.", "The formation energy is relative to hcp Mg, fcc Rh, fcc Ir and O₂ molecules.", "Our list of phases has no other structure of this formula, so none was compared.", "Its gap is called direct or indirect in the zone of the magnetic cell, which is twice as large as the crystal's primitive cell and folds its bands.", "The magnetic orders were compared without spin–orbit coupling, which is strong on Ir, and can change which is lowest.", "r²SCAN can choose the wrong magnetic order, or give one to a crystal that really has none."], "caution": "Some of these results are doubtful; see the notes after them.", "values": {"formation_energy_eV_per_atom": -1.271, "energy_above_hull_meV_per_atom": 65, "cohesive_energy_eV_per_atom": 4.95, "band_gap_eV": 0.54, "gap_is_direct": false, "least_direct_gap_eV": 0.59, "density_g_per_cm3": 8.17, "volume_Å3_per_atom": 10.54, "magnetic_order": "antiferromagnetic", "kind_of_order_is_decided_in_this_method": true, "net_moment_μB_per_formula_unit": 0.0, "formation_energy_with_spin_orbit_eV_per_atom": -1.285, "band_gap_with_spin_orbit_eV": 0.46, "dimensions_of_bonding": 3, "is_polar": true, "nearest_neighbours_Å": {"Mg–O": 2.0, "Ir–O": 2.01, "Rh–O": 2.04}, "neighbours": {"Mg": "6 O (3 at 2.00 and 3 at 2.16 Å) [MgO₆ octahedron, angles 80 to 103°]", "Rh1": "6 O (3 at 2.04 and 3 at 2.05 Å) [RhO₆ octahedron, angles 84 to 100°]", "Rh2": "6 O (3 at 2.04 and 3 at 2.10 Å) [RhO₆ octahedron, angles 81 to 101°]", "Ir": "6 O (3 at 2.01 and 3 at 2.02 Å) [IrO₆ octahedron, angles 85 to 98°]", "O1": "1 Ir at 2.01 Å, 2 Rh at 2.04 and 2.05 Å and 1 Mg at 2.16 Å", "O2": "1 Mg at 2.00 Å, 1 Ir at 2.02 Å and 2 Rh at 2.04 and 2.10 Å"}, "shortest_distances_of_other_pairs_Å": {"Rh–Ir": 2.65, "Mg–Rh": 2.74, "Mg–Ir": 3.66, "Rh–Rh": 3.71}, "lowest_mixture_of_other_formulas": [{"formula": "RhIrO4", "space_group": "Cmmm", "share_of_atoms": 0.488, "formation_energy_eV_per_atom": -0.981, "structure_is_from": "OQMD"}, {"formula": "MgRh2O4", "space_group": "Fd-3m", "share_of_atoms": 0.407, "formation_energy_eV_per_atom": -1.496, "structure_is_from": "the Materials Project"}, {"formula": "MgO", "space_group": "Fm-3m", "share_of_atoms": 0.084, "formation_energy_eV_per_atom": -2.973, "structure_is_from": "the Materials Project"}, {"formula": "RhIr8", "space_group": "I4/mmm", "share_of_atoms": 0.021, "formation_energy_eV_per_atom": -0.012, "structure_is_from": "Alexandria"}], "energy_above_that_mixture_meV_per_atom": 65}, "structure": {"cell": {"a": 5.166, "c": 13.683}, "sites": [["Mg", "3a", 0, 0, 0], ["Rh", "3a", 0, 0, 0.2], ["Rh", "3a", 0, 0, 0.7048], ["Ir", "3a", 0, 0, 0.511], ["O", "9b", 0.0069, 0.3135, 0.1061], ["O", "9b", 0.0289, 0.6674, 0.2701]], "relaxed_in": "r²SCAN", "before_relaxation": {"source": "a calculated one from the Alexandria database", "space_group": "R3", "cell": {"a": 5.229, "c": 13.885}, "sites": [["Mg", "3a", 0, 0, 0], ["Rh", "3a", 0, 0, 0.2004], ["Rh", "3a", 0, 0, 0.706], ["Ir", "3a", 0, 0, 0.5116], ["O", "9b", 0.0086, 0.3145, 0.1066], ["O", "9b", 0.0286, 0.6672, 0.2701]]}}, "repeats": [{"of": "relaxation and ground state", "report": ["VASP relaxed MgRh₂IrO₆ again in r²SCAN, from our DFT code's structure but with its own starting spins, with VASP's own PAW files and energies of the elements. Our DFT code's values are in brackets.", "It has space group R3, with a = 5.164 Å (5.166 Å), c = 13.679 Å (13.683 Å), and no atom shifted by more than 0.004 Å within the cell.", "Formation energy: −1.286 eV per atom (−1.271).", "Volume: 10.53 Å³ per atom (10.54).", "Gap: 0.54 eV (0.54).", "Net moment: 0.00 μB per formula unit (0.00).", "Largest site moment: 0.40 μB (0.39).", "Magnetism: antiferromagnetic, with no net moment. Spins are parallel out to 5.16 Å, and opposed in all of the Ir–Ir pairs at 5.45 Å and in all at 7.51 Å. The spins form alternating (001) layers, 4.6 Å apart. The moments within atomic spheres, whose radii are about 0.4 of each atom's shortest bond and so grow with it, are Rh1 ±0.03, Rh2 ±0.11, Ir ±0.40, O1 ±0.03 μB.", "This is the lowest state found from 11 collinear starts. On the structure relaxed from parallel spins, rougher runs with fewer k-points give the states these energies in meV per Ir, by the share of Ir–Ir pairs that are opposed: this order (none at 5.16 Å and all at 5.46 Å), −12.4; 2/3 at 5.16 Å and 2/3 at 5.46 Å, −5.6; 2/3 at 5.16 Å and 1/3 at 5.46 Å, −2.0; parallel, 0. With each relaxed and with the full k-points, this state lies 13.7 meV per Ir below parallel spins. The list leaves out the state without moments, which lies at +108. In the list, the state at 0 is a metal."], "run_times": {"this_calculation": ["The learned potential PET-OMat, finite-difference Hessian to precondition DFT's relaxation, 2 runs: 11 s (20 atoms) and 12 s (10 atoms) on 4 vCPUs (AMD EPYC)."]}}], "notes_on_the_results": {"notes": ["Through its 6 O, Mg shares a face with 1 Rh, edges with 3 Rh, and corners with 3 Rh and 6 Ir. Through its 6 O, Rh1 shares a face with 1 Mg, edges with 3 Ir, and corners with 3 Mg and 6 Rh (Rh–O–Rh 131 to 133°). Through its 6 O, Rh2 shares a face with 1 Ir, edges with 3 Mg, and corners with 6 Rh (Rh–O–Rh 131 to 133°) and 3 Ir. Through its 6 O, Ir shares a face with 1 Rh, edges with 3 Rh, and corners with 6 Mg and 3 Rh.", "Without a U, the gap in r²SCAN of a compound with moments on an open d shell can be several times too narrow.", "The two runs' gaps are 0.47 eV with the coupling and 0.55 eV without it, and the gap that is given adds that change to the ground state's own.", "With spin–orbit coupling, Ir's spin density can point many ways within each atom, and r²SCAN has no unique form for that. The run with it takes the locally collinear form, which follows the spin's direction at each point. The gap and Ir's spin can depend strongly on that choice, and on the code. The projected form, which is our DFT code's default and takes only the spin along one axis, tends to give narrower gaps, and the multicollinear form wider ones. None is known to be the most accurate. We haven't tested this form's energies or densities of states against another code."]}, "run_times": {"relaxation_and_ground_state": ["The learned potential PET-MAD, first guess at the structure, which DFT may not use (10 atoms): 11 s on 4 vCPUs (Intel Xeon).", "Our DFT code, r²SCAN single point, 8 runs (10 atoms): from 11 s (98 k-points, spin-polarised) to 20 s (320 k-points, spin-polarised, light settings) on 4 vCPUs (AMD EPYC), summing to 2.1 min.", "Our DFT code, r²SCAN single point, 8 runs (spin-polarised): from 11 s (20 atoms, 196 k-points, light settings) to 45 s (20 atoms, 200 k-points, light settings) on 16 vCPUs (AMD EPYC), summing to 3.0 min.", "Our DFT code, r²SCAN relaxation, 2 runs (spin-polarised): 12 s (10 atoms, 7×7×7 k-mesh, 6 steps) and 42 s (20 atoms, 500 k-points, 5 steps) on 16 vCPUs (AMD EPYC).", "Our DFT code, r²SCAN single point with band energies, 2 runs (20 atoms, 500 k-points, spin-polarised): 34 s (bands at 41 k-points) and 45 s (bands at 120 k-points) on 16 vCPUs (AMD EPYC).", "Our DFT code, r²SCAN single point with band energies (20 atoms, 64 k-points, bands at 10 k-points, spin-polarised): 38 s on 4 vCPUs (Intel Xeon).", "Our DFT code, r²SCAN+SOC single point with band energies (20 atoms, 64 k-points, bands at 10 k-points, with a search for the band edges over many further k-points): 3.9 min on 4 vCPUs (Intel Xeon).", "Together these used 1.8 vCPU-hours."]}}